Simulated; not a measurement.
{"formula": "MgTa2S4", "space_group": "Imm2", "property": "phonon spectrum", "method": {"name": "harmonic phonons by finite displacements in r²SCAN", "program": "The DFT code for the forces and phonopy 4.13 for the interpolation, with our own scripts for the force constants and sums", "known_error": "In our tests of r²SCAN on insulators without moments, the highest optical frequency at Γ, without any longitudinal shift, was typically 1.3% from the measured one (91 crystals) and the entropy at 298 K 1.2% (62), with nine in ten within about 6 and 4%, but one soft polar mode was 30% too low."}, "notes": ["The force constants are from frozen waves at 5 distinct wavevectors, on a superlattice that is at least 6 Å across.", "The LO–TO splitting is from Born charges and ε∞ found by perturbation theory with r²SCAN.", "The optical frequencies at Γ are without the shift of the longitudinal modes.", "The sums over the modes are given whether or not the crystal survives to each temperature, and leave out anharmonicity and thermal expansion.", "An instability between the calculated wavevectors could be missed, as could a weak one to a uniform strain.", "The Debye temperature is that of a Debye spectrum with the same mean frequency, and can lie far from the usual one, which rests on the sound waves.", "The dispersion's lines are in the reciprocal axes of the conventional cell, and run from Γ up to the wave that doubles the primitive cell. A point with * is interpolated, which is least sure for the lowest branches, and can make a real mode imaginary. At ζ = 0 the longitudinal modes have their shift for that direction. On a superlattice under 10 Å across, a low mode with * can be off by half or more, as one was in our test of HfVGe.", "Wavevectors q are in the reciprocal axes of the conventional cell. After ≡ comes the shortest equivalent one.", "The values leave out spin–orbit coupling.", "The remaining notes are on the crystal's structure and ground state.", "The crystal lies 50 meV per atom above another structure of this formula, one from our own calculations in space group Pnnm."], "caution": "Some of these results are doubtful; see the notes after them.", "structure": {"cell": {"a": 3.345, "b": 13.377, "c": 5.734}, "sites": [["Mg", "2a", 0, 0, 0], ["Ta", "4d", 0, 0.2522, 0.0098], ["S", "4d", 0, 0.1326, 0.677], ["S", "4d", 0, 0.3687, 0.674]], "relaxed_in": "r²SCAN", "starting_structure": "a calculated one, made by putting other elements into a structure from the Materials Project or the Crystallography Open Database and relaxing it with the learned potential PET-OMat"}, "values": {"has_imaginary_modes": null, "highest_frequency_cm-1": 417, "optical_frequencies_at_gamma_cm-1": [120, 143, 150, 155, 188, 243, 262, 267, 302, 304, 310, 325, 338, 339, 342, 343, 388, 398], "highest_longitudinal_frequency_at_gamma_cm-1": 414, "frequencies_at_zone_boundary_cm-1": {"q = (0, 0, 1) ≡ (0, 1, 0)": [9, 28, 87, 115, 135, 138, 155, 189, 262, 277, 286, 289, 295, 318, 318, 323, 330, 345, 367, 403, 417], "q = (0, 1/2, 1/2)": [77, 86, 93, 93, 125, 130, 154, 196, 236, 279, 289, 306, 312, 317, 317, 319, 324, 335, 354, 383, 391], "q = (1/2, 0, 1/2)": [115, 120, 132, 137, 146, 146, 174, 208, 258, 275, 293, 298, 308, 313, 330, 335, 342, 348, 357, 360, 380], "q = (1/2, 1/2, 0)": [125, 126, 131, 136, 142, 143, 170, 206, 259, 280, 297, 312, 312, 323, 328, 335, 335, 340, 343, 367, 370]}, "dispersion_cm-1": {"(ζ, 0, 0)": {"ζ = 0": [0, 0, 0, 120, 143, 150, 166, 188, 243, 262, 267, 304, 304, 310, 327, 338, 339, 342, 343, 388, 398], "ζ = 1/4*": [65, 75, 107, 138, 143, 155, 178, 211, 215, 276, 296, 299, 319, 323, 325, 328, 335, 339, 344, 367, 387], "ζ = 1/2*": [120, 129, 132, 138, 141, 142, 171, 206, 259, 277, 303, 309, 315, 323, 328, 334, 336, 338, 350, 354, 376], "ζ = 3/4*": [82, 97, 101, 130, 132, 153, 178, 219, 222, 268, 288, 310, 311, 320, 321, 323, 331, 337, 360, 378, 383], "ζ = 1": [9, 28, 87, 115, 135, 138, 155, 189, 262, 277, 286, 289, 295, 318, 318, 323, 330, 345, 367, 403, 417]}, "(0, ζ, 0)": {"ζ = 0": [0, 0, 0, 120, 143, 151, 155, 188, 262, 266, 288, 302, 304, 310, 325, 338, 341, 343, 349, 398, 414], "ζ = 1/4*": [2, 10, 32, 119, 141, 150, 154, 188, 263, 269, 285, 300, 302, 312, 324, 335, 338, 344, 354, 399, 414], "ζ = 1/2*": [5, 18, 60, 118, 138, 146, 154, 187, 268, 272, 279, 296, 299, 315, 322, 330, 334, 345, 361, 400, 416], "ζ = 3/4*": [8, 25, 80, 116, 135, 141, 155, 188, 266, 274, 283, 292, 296, 317, 319, 325, 331, 345, 366, 402, 417], "ζ = 1": [9, 28, 87, 115, 135, 138, 155, 189, 262, 277, 286, 289, 295, 318, 318, 323, 330, 345, 367, 403, 417]}, "(0, 0, ζ)": {"ζ = 0": [0, 0, 0, 120, 143, 150, 155, 196, 243, 262, 267, 302, 304, 310, 325, 338, 339, 342, 347, 388, 398], "ζ = 1/4*": [30, 50, 77, 113, 125, 145, 154, 198, 236, 267, 285, 299, 310, 311, 323, 329, 333, 343, 349, 382, 396], "ζ = 1/2*": [76, 88, 90, 93, 123, 132, 154, 197, 236, 277, 291, 307, 313, 313, 315, 320, 327, 334, 357, 379, 393], "ζ = 3/4*": [51, 77, 80, 109, 118, 144, 155, 193, 250, 281, 286, 293, 294, 317, 318, 322, 329, 339, 366, 394, 396], "ζ = 1": [9, 28, 87, 115, 135, 138, 155, 189, 262, 277, 286, 289, 295, 318, 318, 323, 330, 345, 367, 403, 417]}}, "density_of_states": {"bin_width_cm-1": 25, "percent_of_modes": [0, 1, 2, 4, 8, 13, 3, 4, 4, 2, 3, 10, 17, 15, 7, 6, 0]}, "mean_frequency_cm-1": 250, "mean_frequency_by_element_cm-1": {"Mg": 211, "Ta": 156, "S": 306}, "debye_temperature_of_the_mean_frequency_K": 479, "widest_gap_cm-1": 0, "zero_point_energy_meV_per_atom": 46.4, "vibrational_free_energy_meV_per_atom": {"50 K": 46, "100 K": 44, "200 K": 32, "298 K": 11, "600 K": -94, "1000 K": -292}, "vibrational_entropy_J_per_K_mol_atoms": {"50 K": 1.6, "100 K": 6.3, "200 K": 16.5, "298 K": 24.7, "600 K": 40.9, "1000 K": 53.4}, "isochoric_heat_capacity_J_per_K_mol_atoms": {"50 K": 3.7, "100 K": 10.4, "200 K": 18.8, "298 K": 21.8, "600 K": 24.1, "1000 K": 24.6}, "isochoric_specific_heat_at_298_K_J_per_g_K": 0.297, "mean_on_site_force_constant_N_per_m": {"Mg": 68, "Ta": 335, "S": 186}, "rms_displacement_along_one_axis_at_298_K_Å": null, "rms_displacement_along_one_axis_at_0_K_Å": null, "rms_displacement_by_axis_at_298_K_Å": null}, "ground_state": {"method": "r²SCAN", "program": "dft", "energy_above_hull_meV_per_atom": 50, "magnetic_order": "none"}, "notes_on_the_results": {"notes": ["The zone's boundary is listed only where a wave doubles the cell. The softest mode there has 75% of its kinetic energy on Ta and 25% on S, and moves the atoms mostly along a.", "The spectrum has no gap wider than 6 cm⁻¹.", "A mode at Γ or on the zone's boundary is too soft, beside the calculation's noise, to be sure of its frequency or that it's real, so the displacements are unsettled and may be far off, and the sums at 50 to 200 K are less sure than the rest.", "The remaining notes are on the crystal's structure and ground state.", "In r²SCAN, a gap as narrow as this crystal's is often half the real one, or less."]}, "run_times": {"this_property": ["r²SCAN single point (7 atoms, 384 k-points): 20 s on 4 vCPUs (AMD EPYC).", "r²SCAN single point, 57 runs: from 8 s (7 atoms, 384 k-points) to 24 s (14 atoms, 192 k-points) on 16 vCPUs (AMD EPYC), summing to 15 min.", "r²SCAN DFPT permittivity and Born charges with their ground state (7 atoms, 432 k-points, further k-points of its own for the field's response): 25 s on 16 vCPUs (AMD EPYC).", "phonopy, phonon spectrum and thermal properties from given force constants (7 atoms): 2 s on 4 vCPUs (AMD EPYC).", "phonopy, phonon density of states from given force constants (7 atoms): 3 s on 4 vCPUs (AMD EPYC).", "phonopy, phonon dispersion from given force constants (7 atoms): 2 s on 4 vCPUs (AMD EPYC).", "Together these used 4.0 vCPU-hours."]}}